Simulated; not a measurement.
{"formula": "Zr3Ni6Zn2", "space_group": "Im-3m", "property": "Bader charges", "method": {"name": "r²SCAN, with Bader's analysis of the density", "program": "our DFT code", "known_error": "In our tests on over 100 crystals, our DFT code's and VASP's mean charges of an element differed by 0.01 e in the median, and by about 0.3 e at most, in perchlorates, where our DFT code's match a calculation with all the electrons."}, "notes": ["A Bader charge is not an oxidation state: in a salt it's usually smaller, and in an alloy it also counts how the atoms share the space.", "Our own script averages the atoms' charges, and gives any maximum of the density on a bond between two like atoms of a non-metal or metalloid to those atoms.", "Electrons between the atoms, as in an electride, count as an atom's unless the density has a maximum there."], "structure": {"cell": {"a": 8.518}, "sites": [["Zr", "12e", 0.2815, 0, 0], ["Ni", "24h", 0, 0.3451, 0.3451], ["Zn", "8c", 0.25, 0.25, 0.25]], "relaxed_in": "r²SCAN", "starting_structure": "a calculated one from the Alexandria database"}, "values": {"mean_charges_e": {"Zr": 1.31, "Ni": -0.53, "Zn": -0.38}, "mean_basin_volumes_Å3": {"Zr": 16.0, "Ni": 12.9, "Zn": 14.6}}, "ground_state": {"method": "r²SCAN", "program": "our DFT code", "energy_above_hull_meV_per_atom": 13, "magnetic_order": "none"}, "run_times": {"this_property": ["Our DFT code, r²SCAN single point with Bader charges (22 atoms, 7×7×7 k-mesh): 84 s on 4 vCPUs (Intel Xeon)."]}}